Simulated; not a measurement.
{"formula": "ZrNiGa", "space_group": "P-62m", "property": "surface energy and work function", "of": {"face": "(0 0 0 1)", "terminations": ["Ni2Ga3, with Zr3Ni at 1.72 Å beneath it as cut", "Zr3Ni, with Ni2Ga3 at 1.72 Å beneath it as cut"]}, "method": {"name": "r²SCAN on a slab", "program": "dft", "known_error": "In our r²SCAN tests, work functions were 0.2 eV too low on average and up to 0.7 (37 faces of 16 crystals), and five elements' mean surface energies within 21% of measurement; compounds' are untested."}, "notes": ["The slab has no spin, so any moment that Ni would take up at the face is left out.", "The surface stress is rough: in our test on one face of a metal, it went from 0.8 to 1.9 N/m with the mesh and the thickness.", "The cut breaks 22.1 Zr–Ga (2.89 to 2.97 Å), 14.8 Zr–Ni (2.70 Å), 7.4 Ni–Ga (2.47 Å) and 7.4 Zr–Zr (3.44 Å) bonds per nm², for the two new faces together.", "The slab's two sides differ, so its energy and stress are their means, and any pair of numbers is in the order of the terminations.", "The slab is bare and stoichiometric. A learned potential (PET-OMat) chose its cut and starting positions, from which r²SCAN relaxed it, with its middle held. A reconstruction may have been missed, and no other thickness was tried."], "structure": {"cell": {"a": 6.851, "c": 3.442}, "sites": [["Zr", "3f", 0.4032, 0, 0], ["Ni", "1a", 0, 0, 0], ["Ni", "2d", "1/3", "2/3", 0.5], ["Ga", "3g", 0.7416, 0, 0.5]], "relaxed_in": "r²SCAN", "starting_structure": "a calculated one from the Materials Project", "slab": {"atoms": 27, "thickness_A": 10.3, "surface_cell": {"a": 6.85, "b": 6.85, "gamma": 120.0}}}, "values": {"mean_surface_energy_J_per_m2": 2.14, "work_function_eV": [4.46, 3.49], "mean_tensile_surface_stress_averaged_over_directions_N_per_m": 1.9, "outer_atoms_move_out_from_slab_middle_A": [{"Ni": -0.13, "Ga": -0.05}, {"Zr": -0.07, "Ni": -0.09}]}, "ground_state": {"method": "r²SCAN", "program": "dft", "energy_above_hull_meV_per_atom": 0, "magnetic_order": "none"}, "run_times": {"this_property": ["The learned potential PET-OMat, first guess at the structure, which DFT may not use (9 atoms): 14 s on 4 vCPUs (Intel Xeon).", "The learned potential PET-OMat, screening and relaxations of candidate slabs, 3 runs (at most 112 atoms): from 21 s (1 face) to 2.9 min (10 faces) on 16 vCPUs (AMD EPYC), summing to 4.1 min.", "r²SCAN relaxation in a fixed cell, 4 runs (cell with vacuum): from 2.8 min (27 atoms, 36 k-points, 5 steps) to 16 min (45 atoms, 25 k-points, 6 steps) on 16 vCPUs, summing to 46 min.", "r²SCAN single point, 5 runs: from 42 s (27 atoms, 64 k-points, cell with vacuum) to 12 min (54 atoms, 64 k-points, cell with vacuum) on 16 vCPUs, summing to 23 min.", "r²SCAN single point, 3 runs (9 atoms): from 64 s (1,216 k-points) to 4.0 min (1,728 k-points) on 4 vCPUs (Intel Xeon), summing to 8.5 min.", "Together these used 20 vCPU-hours.", "These runs were for 4 cuts of its faces together."]}}